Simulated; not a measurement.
{"formula": "SrIn2O4", "space_group": "Pnma", "property": "point defect", "of": {"defect": "Co on In's site", "site": ["In", "4c", 0.0812, 0.25, 0.8939]}, "method": {"name": "HSE06 supercell at one k-point, with the atoms relaxed from where r²SCAN left them after a search in PBEsol, and corrected for its size, with r²SCAN's changes of energy in a larger supercell of 168 atoms", "program": "VASP 6.6.1, with our DFT code for the band gap and the permittivities, and pydefect 0.10.1 for the correction", "known_error": "Twelve levels of V to Ni in five semiconductors, none an oxide or halide, lay 0.2 eV too near the valence band on average and up to 0.75; those tests had no larger supercell and no relaxation in the hybrid."}, "notes": ["An electron that might trap itself beside it wasn't sought. An element's sites are numbered in the order in which the structure lists them.", "The remaining notes are on the crystal's structure and ground state.", "The gap in r²SCAN is typically 20 to 30% too narrow, by our tests."], "caution": "Some of these results are doubtful; see the notes after them.", "structure": {"cell": {"a": 9.85, "b": 3.276, "c": 11.531}, "sites": [["Sr", "4c", 0.2442, 0.25, 0.1526], ["In", "4c", 0.0695, 0.25, 0.3887], ["In", "4c", 0.0812, 0.25, 0.8939], ["O", "4c", 0.0805, 0.25, 0.5745], ["O", "4c", 0.2933, 0.25, 0.8334], ["O", "4c", 0.3792, 0.25, 0.5211], ["O", "4c", 0.4773, 0.25, 0.2828]], "relaxed_in": "r²SCAN", "starting_structure": "a measured one from the Crystallography Open Database"}, "values": {"stable_charges": null, "transition_levels": null}, "ground_state": {"method": "r²SCAN", "program": "our DFT code", "energy_above_hull_meV_per_atom": 0, "magnetic_order": "none"}, "notes_on_the_results": {"notes": ["Charges from +4 to −2 were calculated, in a supercell of 84 atoms whose images lie 9.8 Å apart. There, at one mean-value k-point, away from Γ, VASP relaxed 131 defect structures with PBEsol, and then, with r²SCAN, the best at each charge that the defect held. A relaxation stops, often at its first step in the second functional, once it is predicted to gain under 4 meV more in the first or 8 meV in the second, and that gain is counted. One that runs out of steps may have up to 50 meV left. The size correction (after Kumagai and Oba) uses a static permittivity of 12.5 to 14.5 by axis. Each of two sites of In had its own search through the charges. The numbers here are for the site In2, on which the defect costs least in r²SCAN, to within 0.1 eV, in mid-gap.", "VASP then relaxed the perfect cell and seven of the defect's structures in HSE06, on the same lattice. The perfect cell's atoms moved by up to 0.01 Å, which gained 0.02 eV, and the defect's structures were given the same moves beforehand. The valence-band top is the perfect cell's highest level, moved by r²SCAN's step from its k-point to the true top. The gap of 3.48 eV is HSE06's by our DFT code on r²SCAN's structure, plus the 0.02 eV by which relaxing widened it at the cell's k-point.", "With r²SCAN, VASP also relaxed the states that are stable or nearly so in a larger supercell, of 168 atoms whose images lie 13.9 Å apart, and corrected them likewise. That changed their energies by −0.06 eV at +3, −0.03 eV at +2, −0.04 eV at +1, −0.03 eV at 0 and −0.02 eV at −1. HSE06 wasn't run in that cell, and its energies at those charges are given the same changes.", "Its levels in HSE06 aren't settled, since not every run finished soundly.", "Counting from the valence-band top, the study from r²SCAN's energies, in HSE06's gap of 3.46 eV on r²SCAN's structure, has (+3/+2) at 0.29 eV; (+2/+1) at 0.65 eV; (+1/0) at 1.68 eV; (0/−1) at 2.59 eV. Not all of that study's levels are settled.", "These further numbers aren't settled. Another state at a charge of +4 isn't counted, since a carrier is held only weakly or loosely, and a distortion that wasn't calculated might trap it. If it is counted, then by HSE06's own states, at +4, +2, +1, 0 and −1, (+2/+1) lies 0.04 eV above the valence-band top, (+1/0) lies 1.21 eV above the valence-band top, (0/−1) lies 1.70 eV below the conduction-band bottom and the uncounted state at a charge of +4 misses being stable by 0.36 eV."]}, "run_times": {"this_property": ["Our DFT code, r²SCAN single point (28 atoms, 24 k-points): 14 s on 4 vCPUs (Intel Xeon 6975P-C).", "Our DFT code, HSE06 single point with band energies (28 atoms, 24 k-points, bands at 7 k-points): 2.5 min on 16 vCPUs (AMD EPYC).", "Our DFT code, r²SCAN single point with band energies (28 atoms, 81 k-points, bands at 4 k-points): 41 s on 4 vCPUs (Intel Xeon Platinum 8259CL).", "Our DFT code, r²SCAN DFPT Γ-point phonons, permittivity and Born charges with their ground state (28 atoms, 48 k-points, further k-points of its own for the field's response): 22 min on 4 vCPUs (Intel Xeon Platinum 8259CL).", "pydefect, finite-size charge corrections, 147 runs: 2 to 4 s each on 4 vCPUs, summing to 6.5 min.", "Its runs, timed or not, include those on the perfect crystal, and the semilocal search for the defect's structures."]}}